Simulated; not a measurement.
{"formula": "K2Cd(CN)4", "space_group": "Fd-3m", "property": "the elastic constants, and the bulk, shear and Young's moduli", "method": {"name": "small strains, starting from the crystal as relaxed in LDA", "program": "our DFT code", "run_in": "LDA", "as_run": ["Our DFT code strained the relaxed crystal, in LDA."], "in_general": "The cell is strained slightly along each independent direction, its atoms are relaxed, and the elastic constants are read from the stresses, in the ground state's own method and magnetic order. The moduli are Hill's means for a dense polycrystal at 0 K. They say how a perfect crystal gives at first, and nothing of when it yields or breaks. Our DFT code, VASP or ABINIT gives the forces and stresses, and our own scripts fit the constants to them. Outside our DFT code they also relax the atoms, and they correct VASP's stress for its cutoff."}, "notes": ["Our DFT code strained the relaxed crystal, in LDA."], "values": {"bulk_modulus_in_GPa": 21, "shear_modulus_in_GPa": 3, "Young's_modulus_in_GPa": 8}, "structure": {"origin_choice": 2, "cell": {"a": 12.465}, "sites": [["K", "16c", 0, 0, 0], ["Cd", "8b", 0.375, 0.375, 0.375], ["C", "32e", 0.2755, 0.2755, 0.2755], ["N", "32e", 0.2217, 0.2217, 0.2217]], "relaxed_in": "LDA", "starting_structure": "a calculated one from the Materials Project"}, "notes_on_the_results": {"notes": ["Elastic constants in GPa (atoms relaxed under strains of about 1%): C₁₁ = 26.7, C₁₂ = 18.1, C₄₄ = 2.0.", "A polycrystal, by Hill's mean: bulk modulus 21.0 GPa, shear modulus 2.7 GPa, Young's modulus 7.9 GPa, Poisson's ratio 0.44."]}, "run_times": {"this_calculation": ["Our DFT code, LDA relaxation in a fixed cell for the elastic constants, 2 runs (22 atoms, 4×4×4 k-mesh, 5 steps): 14 to 19 s each on 16 vCPUs (AMD EPYC).", "Our DFT code, LDA relaxation in a fixed cell for the elastic constants (22 atoms, 4×4×4 k-mesh, 1 step): 6 s on 4 vCPUs (AMD EPYC).", "Together these used 9.2 vCPU-minutes."]}}